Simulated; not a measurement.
{"formula": "Ca3Mg9Rh2", "space_group": "Immm", "property": "Bader charges", "method": {"name": "r²SCAN, with Bader's analysis of the density", "program": "our DFT code", "known_error": "In our tests on over 100 crystals, our DFT code's and VASP's mean charges of an element differed by 0.01 e in the median, and by about 0.3 e at most, in perchlorates, where our DFT code's match a calculation with all the electrons."}, "notes": ["Sites are numbered by element in the order of the structure's list, and are given only where an element's atoms differ by 0.05 e or more.", "A Bader charge is not an oxidation state: in a salt it's usually smaller, and in an alloy it also counts how the atoms share the space.", "Our own script averages the atoms' charges, and gives any maximum of the density on a bond between two like atoms of a non-metal or metalloid to those atoms.", "Electrons between the atoms, as in an electride, count as an atom's unless the density has a maximum there."], "structure": {"cell": {"a": 4.851, "b": 10.953, "c": 12.441}, "sites": [["Ca", "2a", 0, 0, 0], ["Ca", "4i", 0, 0, 0.3092], ["Mg", "2d", 0.5, 0, 0.5], ["Mg", "8l", 0, 0.2845, 0.1217], ["Mg", "8l", 0, 0.3554, 0.369], ["Rh", "4h", 0, 0.1594, 0.5]], "relaxed_in": "r²SCAN", "starting_structure": "a calculated one from the Alexandria database"}, "values": {"mean_charges_e": {"Ca": 1.26, "Mg": 0.58, "Rh": -4.51}, "charges_of_unlike_sites_e": {"Ca1": 1.16, "Ca2": 1.31, "Mg1": 1.24, "Mg2": 0.79, "Mg3": 0.21}, "mean_basin_volumes_Å3": {"Ca": 16.5, "Mg": 18.4, "Rh": 57.6}}, "ground_state": {"method": "r²SCAN", "program": "our DFT code", "energy_above_hull_meV_per_atom": 114, "magnetic_order": "none"}, "run_times": {"this_property": ["Our DFT code, r²SCAN single point with Bader charges (14 atoms, 320 k-points): 21 s on 16 vCPUs (Intel Xeon)."]}}